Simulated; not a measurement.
{"series": "β-hydride elimination, as the crystal changes (reaction: C₂H₅* → H* + C₂H₄(g); face: (001)-c(4×4)β; cover of the other sites: none; other atom's group: nothing; at the two atoms of one dimer (As–C₂H₅ and bare As))", "what_changes": "the crystal", "about": "These values are gathered from the members' own records, and the series may have further members that aren't given here. A pair of members is compared in the methods that have both. The methods disagree on it if two put it in opposite orders, each by more than any stated margin, and it's otherwise too close to tell if one is within that margin. Signs are counted likewise. A percentage is null where the mean size is within the margin. Agreement between methods doesn't show that they're right.", "quantities": [{"quantity": "the reaction energy, in eV", "methods_and_checks": ["Plane-wave PAW DFT on slabs in the DFT code, with no zero-point terms. A learned potential proposed the structures, r²SCAN+rVV10 converged them, and any other method is a single point on those. Too few measurements were found to check this sort of step. Against 2 barriers to ethylene's leaving from ethyl groups on Si(001), with and without Ge, with zero-point terms added and the lowest of our mechanisms for each, r²SCAN+rVV10 was off by 0.06 eV on average (3% of their mean size), and too high in 1. On the same structures the error was 0.17 eV (9%) in HSE06-D3(BJ), 0.16 eV (8%) in rev-vdW-DF2, 0.59 eV (31%) in RPBE. Both references rest on desorption peaks with an assumed prefactor, and are uncertain by about 15%. RPBE has no dispersion term, so can put a state that dispersion binds, as it does a large adsorbed molecule, far too high. The methods' agreement is therefore also counted without it."], "members": [{"member": "AlAs", "note": "Its own record lists a doubt.", "r²SCAN+rVV10": 1.49, "HSE06-D3(BJ)": 1.59, "rev-vdW-DF2": 1.34, "RPBE": 0.87}, {"member": "GaAs", "note": "Its own record lists a doubt.", "r²SCAN+rVV10": 1.49, "HSE06-D3(BJ)": 1.58, "rev-vdW-DF2": 1.33, "RPBE": 0.87}], "agreement": {"margin": 0.03, "all methods but RPBE": {"on_each_member's_sign": {"agree": 2, "disagree": 0}, "on_each_pair's_order": {"agree": 0, "disagree": 0, "too_close_to_tell": 1}}, "all methods": {"on_each_member's_sign": {"agree": 2, "disagree": 0}, "on_each_pair's_order": {"agree": 0, "disagree": 0, "too_close_to_tell": 1}}, "HSE06-D3(BJ) against r²SCAN+rVV10": {"on_each_member's_sign": {"agree": 2, "disagree": 0}, "on_each_pair's_order": {"agree": 0, "disagree": 0, "too_close_to_tell": 1}, "mean_difference": 0.095, "mean_absolute_difference_as_percent_of_the_mean_size": 6.4, "mean_absolute_difference_in_changes_between_members_as_percent_of_their_mean_size": null}, "rev-vdW-DF2 against r²SCAN+rVV10": {"on_each_member's_sign": {"agree": 2, "disagree": 0}, "on_each_pair's_order": {"agree": 0, "disagree": 0, "too_close_to_tell": 1}, "mean_difference": -0.155, "mean_absolute_difference_as_percent_of_the_mean_size": 10.4, "mean_absolute_difference_in_changes_between_members_as_percent_of_their_mean_size": null}, "RPBE against r²SCAN+rVV10": {"on_each_member's_sign": {"agree": 2, "disagree": 0}, "on_each_pair's_order": {"agree": 0, "disagree": 0, "too_close_to_tell": 1}, "mean_difference": -0.62, "mean_absolute_difference_as_percent_of_the_mean_size": 41.6, "mean_absolute_difference_in_changes_between_members_as_percent_of_their_mean_size": null}}}]}